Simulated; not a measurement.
{"formula": "WMo3Te2Se2S4", "space_group": "P3m1", "property": "relaxed structure and formation energy", "method": {"name": "r²SCAN+rVV10", "program": "dft", "known_error": "On layered crystals in our tests, it missed measured formation enthalpies by 0.08 eV per atom and volumes by 1.9% on average. Its competing phases and elements may have used any of our builds. Put on one zero, their energies agreed within 0.13 meV per atom in nine of ten, but about one magnetic run in fifty ended in another state."}, "notes": ["The values with spin–orbit coupling rest on a further run, with no atom moved. All the others leave it out.", "The hull is built from a list of measured and predicted phases of these elements, in the same method. Most of those were relaxed by a learned potential and then loosely by DFT, which in a few left the potential's cell as it was.", "In our tests the cohesive energies of 22 transition metals missed by 0.4 eV per atom on average, and a compound carries its elements' errors in proportion.", "A label such as Mo1 counts that element's sites, in the structure's order."], "caution": "Some of these results are doubtful; see the notes after them.", "structure": {"cell": {"a": 3.286, "c": 26.172}, "sites": [["W", "1a", 0, 0, 0], ["Mo", "1a", 0, 0, 0.4852], ["Mo", "1b", "1/3", "2/3", 0.243], ["Mo", "1b", "1/3", "2/3", 0.7419], ["Te", "1a", 0, 0, 0.6694], ["Te", "1a", 0, 0, 0.8145], ["Se", "1a", 0, 0, 0.1795], ["Se", "1a", 0, 0, 0.3066], ["S", "1b", "1/3", "2/3", 0.0583], ["S", "1b", "1/3", "2/3", 0.4271], ["S", "1b", "1/3", "2/3", 0.5433], ["S", "1b", "1/3", "2/3", 0.9417]], "relaxed_in": "r²SCAN+rVV10", "before_relaxation": {"source": "a calculated one from the Alexandria database", "space_group": "P3m1", "cell": {"a": 3.306, "c": 29.596}, "sites": [["W", "1a", 0, 0, 0], ["Mo", "1a", 0, 0, 0.4875], ["Mo", "1b", "1/3", "2/3", 0.2477], ["Mo", "1b", "1/3", "2/3", 0.7446], ["Te", "1a", 0, 0, 0.6799], ["Te", "1a", 0, 0, 0.8093], ["Se", "1a", 0, 0, 0.1909], ["Se", "1a", 0, 0, 0.3045], ["S", "1b", "1/3", "2/3", 0.0518], ["S", "1b", "1/3", "2/3", 0.4358], ["S", "1b", "1/3", "2/3", 0.5391], ["S", "1b", "1/3", "2/3", 0.9482]]}}, "values": {"formation_energy_eV_per_atom": -0.685, "energy_above_hull_meV_per_atom": 58, "cohesive_energy_eV_per_atom": 4.78, "band_gap_eV": 0.0, "states_at_fermi_level_per_eV_per_atom": 0.06, "unenhanced_sommerfeld_coefficient_mJ_per_K2_per_mol_of_atoms": 0.15, "density_g_per_cm3": 6.87, "volume_Å3_per_atom": 20.4, "magnetic_order": "none", "formation_energy_with_spin_orbit_eV_per_atom": -0.675, "band_gap_with_spin_orbit_eV": 0.0, "states_at_fermi_level_with_spin_orbit_per_eV_per_atom": 0.07, "dimensions_of_bonding": 2, "is_polar": true, "nearest_neighbours_Å": {"Mo–S": 2.43, "W–S": 2.43, "Mo–Se": 2.52, "Mo–Te": 2.68}, "neighbours": {"W": "6 S at 2.43 Å and 6 W at 3.29 Å [WS₆ trigonal prism]", "Mo1": "6 S at 2.43 Å and 6 Mo at 3.29 Å [MoS₆ trigonal prism]", "Mo2": "6 Se at 2.52 Å and 6 Mo at 3.29 Å [MoSe₆ trigonal prism]", "Mo3": "6 Te at 2.68 Å and 6 Mo at 3.29 Å [MoTe₆ trigonal prism]", "Te1 and Te2": "3 Mo at 2.68 Å", "Se1 and Se2": "3 Mo at 2.52 Å", "S1 and S4": "3 W at 2.43 Å", "S2 and S3": "3 Mo at 2.43 Å"}, "lowest_mixture_of_other_formulas": [{"formula": "Mo3Se4S2", "space_group": "Cmcm", "share_of_atoms": 0.375, "formation_energy_eV_per_atom": -0.834, "structure_is_from": "our own calculations"}, {"formula": "MoTe2", "space_group": "P6_3/mmc", "share_of_atoms": 0.25, "formation_energy_eV_per_atom": -0.306, "structure_is_from": "the Materials Project"}, {"formula": "WS2", "space_group": "P6_3/mmc", "share_of_atoms": 0.25, "formation_energy_eV_per_atom": -0.916, "structure_is_from": "the Materials Project"}, {"formula": "MoS2", "space_group": "P6_3/mmc", "share_of_atoms": 0.125, "formation_energy_eV_per_atom": -0.991, "structure_is_from": "the Materials Project"}], "energy_above_that_mixture_meV_per_atom": 58}, "notes_on_the_results": {"notes": ["DFT reaches this structure both by itself and after a learned potential has taken the relaxation's first steps. No distortion of lower symmetry was looked for, except any that an order of spins or orbitals brings, so the crystal may be unstable against one.", "The states at the Fermi level are averaged over about 0.1 eV. Its bands overlap so little that this average may be what gives it most of them, so they and the Sommerfeld coefficient are only rough.", "Through its 6 S, W shares edges with 6 W. Through its 6 S, Mo1 shares edges with 6 Mo. Through its 6 Se, Mo2 shares edges with 6 Mo. Through its 6 Te, Mo3 shares edges with 6 Mo.", "The strongest bonds, judged by their lengths, form layers, and the shortest contact between those is Se–S at 3.68 Å.", "The formation energy is relative to bcc W, bcc Mo, trigonal Te, trigonal Se and orthorhombic S₈.", "No lower state came from starting with parallel or opposed spins.", "It has no gap, as the valence and conduction bands overlap, by at least 0.05 eV.", "With spin–orbit coupling it has no gap, as the valence and conduction bands touch. Without it there is none, as they overlap by at least 0.05 eV.", "Its bands, in r²SCAN+rVV10, touch or overlap only slightly, and that functional can close a real gap."]}, "run_times": {"relaxation_and_ground_state": ["The learned potential PET-MAD, first guess at the structure, which DFT may not use (12 atoms): 18 s on 4 vCPUs (AMD EPYC).", "r²SCAN+rVV10 single point, 6 runs (12 atoms): from 15 s (144 k-points, light settings) to 34 s (49 k-points, spin-polarised) on 4 vCPUs (AMD EPYC), summing to 2.5 min.", "r²SCAN+rVV10 single point, 6 runs (spin-polarised, light settings): from 11 s (12 atoms, 144 k-points) to 68 s (24 atoms, 144 k-points) on 16 vCPUs (AMD EPYC), summing to 2.9 min.", "r²SCAN+rVV10 relaxation, 3 runs (12 atoms): from 18 s (225 k-points, 4 steps) to 22 s (144 k-points, 7 steps) on 16 vCPUs (AMD EPYC), summing to 61 s.", "r²SCAN+rVV10 relaxation, 2 runs (12 atoms, 49 k-points): 21 s (5 steps) and 27 s (6 steps) on 4 vCPUs (AMD EPYC).", "r²SCAN+rVV10 single point with band energies, 3 runs (12 atoms, 225 k-points): from 19 s (bands at 102 k-points) to 53 s (bands at 388 k-points) on 16 vCPUs (AMD EPYC), summing to 92 s.", "r²SCAN+rVV10 single point with band energies (12 atoms, 225 k-points, bands at 11 k-points): 25 s on 4 vCPUs (AMD EPYC).", "r²SCAN+rVV10 single point with density of states (12 atoms, 144 k-points, 1,152-point k-mesh for the density of states): 16 s on 16 vCPUs (AMD EPYC).", "r²SCAN+rVV10+SOC single point with density of states (12 atoms, 144 k-points, 1,152-point k-mesh for the density of states): 1.7 min on 16 vCPUs (Intel Xeon).", "r²SCAN+rVV10+SOC single point with band energies (12 atoms, 144 k-points, bands at 12 k-points): 27 s on 16 vCPUs (AMD EPYC).", "Together these used 2.4 vCPU-hours."]}}